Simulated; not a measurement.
{"material": "Ge/In₀.₃₁₂₅Al₀.₆₈₇₅As₀.₅₆₂₅P₀.₄₃₇₅ on Ge(110)", "family": "junctions between semiconductors of different families", "design": {"substrate": "Ge", "face": "110", "first": "Ge", "second": "In0.3125Al0.6875As0.5625P0.4375"}, "junction": "Ge/In₀.₃₁₂₅Al₀.₆₈₇₅As₀.₅₆₂₅P₀.₄₃₇₅ on Ge(110)", "substrate": "Ge", "face": "110", "method": "VASP. Each layer is strained to the substrate's lattice and relaxed in r²SCAN+rVV10. Its band edges are HSE06's, plus the shift that spin–orbit coupling gives the valence edge in r²SCAN. A superlattice of the two, relaxed in r²SCAN, lines them up. An alloy's conduction edge is the centre of its lowest unfolded valley. Its valence edge comes from the centre of its cell's three top levels, split again by the standard three-band formula, with its parents' calculated splitting under this strain and the cell's own strength of spin–orbit coupling.", "check_against_measurements": {"summary": "Against 14 measured junctions between families, the barrier for holes missed by 0.38 eV on average and by up to 0.75. Ten have germanium or its tin alloy as one side, six of them from one laboratory, and all ten steps came out too large in size. Only two join a III–V to a II–VI, and both came out about 0.2 eV too small. The other two, with silicon and copper chloride, came out 0.6 eV too small, and silicon-rich layers were left out of these rules after that was seen. Ten were measured on (001), where the offset depends on the interface's make-up, and all were calculated on (110). Barriers for electrons missed by 0.34 on average, their changes were no better than predicting none, and the gaps weren't scored.", "properties": {"barrier for holes": {"bar": "missed, with values 0.38 eV off on average against a bar of 0.34, though its error in a change is 0.17 where predicting no change has 0.49", "least_change_taken_as_resolved": "0.65 eV"}}, "failed": {"barrier for electrons": "an error in a change of 0.34 eV, against a bar of 0.17 and 0.33 for predicting no change"}}, "limits": "The atoms are at rest and the interfaces abrupt. Each layer is taken as coherent and uniform, whether or not it could be grown so. This method's gaps are mostly too small, by up to about 0.3 eV in cubic III–V compounds, 0.5 in cubic II–VI ones and 0.9 in ZnO, so it can close a narrow gap that is really open. Real interfaces between families mix and dope each other, which is left out. Against the centre of the top levels in cells of 256 atoms, in r²SCAN without spin–orbit coupling, an alloy's valence edge was mostly within 0.04 eV, but up to 0.12 too low in alloys of very unlike anions, whose highest, partly localised level lay up to 0.18 above it. The small cell also mixes the valleys, so the conduction edge can lie 0.3 eV above the cell's lowest level, and is then uncertain by about 0.1.", "definition": "A barrier is the step in energy that a carrier meets in passing from the first layer into the second, as the mean of the superlattice's two interfaces. For electrons it is the second layer's conduction edge less the first's, and for holes the first layer's valence edge less the second's.", "barriers_eV": {"HSE06": {"electrons": 0.073, "holes": 1.039}, "HSE06 with spin–orbit coupling": {"electrons": 0.073, "holes": 1.076}}, "alignment_as_calculated": "of type I, with both carriers in the first layer, though its smaller barrier is near enough to zero for the method's error to change the type", "first_layer": {"material": "Ge", "cell": "four atoms", "unstrained_a_by_Vegards_law_A": 5.65, "mean_strain_in_plane_percent": 0.0, "strain_along_growth_axis_percent": -0.0, "mean_tensile_stress_in_plane_GPa": -0.1, "mean_bond_lengths_A": {"Ge–Ge": 2.447}, "band_gap_eV": {"HSE06": 0.812, "HSE06 with spin–orbit coupling": 0.716}, "HSE06_valleys_above_conduction_edge_eV": {"L": [-0.0, -0.0, 0.0, 0.0], "Γ": [0.09], "Δ": [0.24, 0.24, 0.24], "X": [0.44, 0.44, 0.44]}, "r2SCAN_splitting_of_top_two_valence_bands_eV": 0.0, "structure_before_relaxing": {"cell_A": [[3.995, 0.0, 0.0], [0.0, 5.65, 0.0], [0.0, 0.0, 3.995]], "symbols": ["Ge", "Ge", "Ge", "Ge"], "positions_A": [[0.0, 0.0, 0.999], [0.0, 1.412, 2.996], [1.998, 2.825, 2.996], [1.998, 4.238, 0.999]]}, "structure_after_relaxing": {"cell_A": [[3.995, 0.0, 0.0], [0.0, 5.65, 0.0], [0.0, 0.0, 3.995]], "symbols": ["Ge", "Ge", "Ge", "Ge"], "positions_A": [[0.0, 0.0, 0.999], [0.0, 1.412, 2.996], [1.998, 2.825, 2.996], [1.998, 4.238, 0.999]]}}, "second_layer": {"material": "In0.3125Al0.6875As0.5625P0.4375", "cell": "one special quasirandom structure of 32 atoms", "unstrained_a_by_Vegards_law_A": 5.709, "mean_strain_in_plane_percent": -1.03, "strain_along_growth_axis_percent": 0.4, "mean_tensile_stress_in_plane_GPa": -1.6, "mean_bond_lengths_A": {"Al–As": 2.446, "Al–P": 2.379, "In–As": 2.586, "In–P": 2.523}, "band_gap_eV": {"HSE06": 1.924, "HSE06 with spin–orbit coupling": 1.864}, "HSE06_valleys_above_conduction_edge_eV": {"X": [0.12, 0.12, 0.0], "Δ": [0.24, 0.24, 0.12], "Γ": [0.54], "L": [0.75, 0.77, 0.62, 0.62]}, "splitting_of_top_two_valence_bands_from_its_parents_under_this_strain_eV": 0.073, "small_cells_own_highest_level_above_the_valence_edge_eV": -0.004, "structure_before_relaxing": {"cell_A": [[7.99, 0.0, 0.0], [0.0, 11.3, 0.0], [0.0, 0.0, 8.124]], "symbols": ["Al", "As", "Al", "P", "Al", "P", "In", "As", "In", "As", "In", "As", "In", "As", "Al", "As", "Al", "As", "Al", "P", "Al", "P", "Al", "P", "In", "As", "Al", "P", "Al", "P", "Al", "As"], "positions_A": [[0.0, 0.0, 1.016], [0.0, 1.412, 3.047], [1.998, 2.825, 3.047], [1.998, 4.238, 1.016], [0.0, 0.0, 5.078], [0.0, 1.412, 7.109], [1.998, 2.825, 7.109], [1.998, 4.238, 5.078], [0.0, 5.65, 1.016], [0.0, 7.062, 3.047], [1.998, 8.475, 3.047], [1.998, 9.888, 1.016], [0.0, 5.65, 5.078], [0.0, 7.062, 7.109], [1.998, 8.475, 7.109], [1.998, 9.888, 5.078], [3.995, 0.0, 1.016], [3.995, 1.412, 3.047], [5.993, 2.825, 3.047], [5.993, 4.238, 1.016], [3.995, 0.0, 5.078], [3.995, 1.412, 7.109], [5.993, 2.825, 7.109], [5.993, 4.238, 5.078], [3.995, 5.65, 1.016], [3.995, 7.062, 3.047], [5.993, 8.475, 3.047], [5.993, 9.888, 1.016], [3.995, 5.65, 5.078], [3.995, 7.062, 7.109], [5.993, 8.475, 7.109], [5.993, 9.888, 5.078]]}, "structure_after_relaxing": {"cell_A": [[7.99, 0.0, 0.0], [0.0, 11.3, 0.0], [0.0, 0.0, 8.106]], "symbols": ["Al", "As", "Al", "P", "Al", "P", "In", "As", "In", "As", "In", "As", "In", "As", "Al", "As", "Al", "As", "Al", "P", "Al", "P", "Al", "P", "In", "As", "Al", "P", "Al", "P", "Al", "As"], "positions_A": [[-0.084, 0.008, 0.962], [-0.019, 1.4, 3.038], [2.015, 2.787, 3.013], [2.009, 4.127, 1.092], [-0.04, 0.054, 5.115], [-0.129, 1.346, 7.095], [2.007, 2.71, 7.117], [2.101, 4.22, 4.992], [-0.033, 5.569, 0.999], [-0.113, 7.151, 3.019], [2.027, 8.573, 3.052], [2.012, 10.011, 0.889], [-0.079, 5.619, 5.08], [-0.004, 7.213, 7.11], [2.066, 8.499, 7.079], [2.005, 10.033, 5.193], [4.072, 0.018, 0.967], [4.008, 1.374, 3.026], [5.967, 2.829, 3.058], [5.978, 4.019, 0.99], [4.034, 0.061, 5.109], [4.121, 1.326, 7.102], [5.976, 2.762, 7.084], [5.883, 4.108, 5.102], [4.028, 5.618, 0.967], [4.12, 7.055, 3.128], [5.97, 8.6, 2.996], [5.97, 9.898, 0.995], [4.076, 5.649, 5.121], [4.017, 7.119, 7.009], [5.938, 8.536, 7.122], [5.986, 9.908, 5.071]]}}, "superlattice_before_relaxing": {"cell_A": [[7.99, 0.0, 0.0], [0.0, 11.3, 0.0], [0.0, 0.0, 32.192]], "symbols": ["Ge", "Ge", "Ge", "Ge", "Ge", "Ge", "Ge", "Ge", "Ge", "Ge", "Ge", "Ge", "Ge", "Ge", "Ge", "Ge", "Ge", "Ge", "Ge", "Ge", "Ge", "Ge", "Ge", "Ge", "Ge", "Ge", "Ge", "Ge", "Ge", "Ge", "Ge", "Ge", "Ge", "Ge", "Ge", "Ge", "Ge", "Ge", "Ge", "Ge", "Ge", "Ge", "Ge", "Ge", "Ge", "Ge", "Ge", "Ge", "Ge", "Ge", "Ge", "Ge", "Ge", "Ge", "Ge", "Ge", "Ge", "Ge", "Ge", "Ge", "Ge", "Ge", "Ge", "Ge", "Al", "As", "Al", "P", "Al", "P", "In", "As", "In", "As", "In", "As", "In", "As", "Al", "As", "Al", "As", "Al", "P", "Al", "P", "Al", "P", "In", "As", "Al", "P", "Al", "P", "Al", "As", "Al", "As", "Al", "P", "Al", "P", "In", "As", "In", "As", "In", "As", "In", "As", "Al", "As", "Al", "As", "Al", "P", "Al", "P", "Al", "P", "In", "As", "Al", "P", "Al", "P", "Al", "As"], "positions_A": [[7.99, 0.0, 0.999], [7.99, 1.412, 2.996], [1.998, 2.825, 2.996], [1.998, 4.238, 0.999], [7.99, 0.0, 4.994], [7.99, 1.412, 6.992], [1.998, 2.825, 6.992], [1.998, 4.238, 4.994], [7.99, 0.0, 8.989], [7.99, 1.412, 10.987], [1.998, 2.825, 10.987], [1.998, 4.238, 8.989], [7.99, 0.0, 12.984], [7.99, 1.412, 14.982], [1.998, 2.825, 14.982], [1.998, 4.238, 12.984], [7.99, 5.65, 0.999], [7.99, 7.062, 2.996], [1.998, 8.475, 2.996], [1.998, 9.888, 0.999], [7.99, 5.65, 4.994], [7.99, 7.062, 6.992], [1.998, 8.475, 6.992], [1.998, 9.888, 4.994], [7.99, 5.65, 8.989], [7.99, 7.062, 10.987], [1.998, 8.475, 10.987], [1.998, 9.888, 8.989], [7.99, 5.65, 12.984], [7.99, 7.062, 14.982], [1.998, 8.475, 14.982], [1.998, 9.888, 12.984], [3.995, 0.0, 0.999], [3.995, 1.412, 2.996], [5.993, 2.825, 2.996], [5.993, 4.238, 0.999], [3.995, 0.0, 4.994], [3.995, 1.412, 6.992], [5.993, 2.825, 6.992], [5.993, 4.238, 4.994], [3.995, 0.0, 8.989], [3.995, 1.412, 10.987], [5.993, 2.825, 10.987], [5.993, 4.238, 8.989], [3.995, 0.0, 12.984], [3.995, 1.412, 14.982], [5.993, 2.825, 14.982], [5.993, 4.238, 12.984], [3.995, 5.65, 0.999], [3.995, 7.062, 2.996], [5.993, 8.475, 2.996], [5.993, 9.888, 0.999], [3.995, 5.65, 4.994], [3.995, 7.062, 6.992], [5.993, 8.475, 6.992], [5.993, 9.888, 4.994], [3.995, 5.65, 8.989], [3.995, 7.062, 10.987], [5.993, 8.475, 10.987], [5.993, 9.888, 8.989], [3.995, 5.65, 12.984], [3.995, 7.062, 14.982], [5.993, 8.475, 14.982], [5.993, 9.888, 12.984], [7.906, 0.008, 16.942], [7.971, 1.4, 19.018], [2.015, 2.787, 18.994], [2.009, 4.127, 17.073], [7.95, 0.054, 21.096], [7.861, 1.346, 23.075], [2.007, 2.71, 23.098], [2.101, 4.22, 20.973], [7.957, 5.569, 16.979], [7.878, 7.151, 18.999], [2.027, 8.573, 19.033], [2.012, 10.011, 16.869], [7.912, 5.619, 21.061], [7.986, 7.213, 23.091], [2.066, 8.499, 23.06], [2.005, 10.033, 21.173], [4.072, 0.018, 16.947], [4.008, 1.374, 19.007], [5.967, 2.829, 19.038], [5.978, 4.019, 16.97], [4.034, 0.061, 21.09], [4.121, 1.326, 23.082], [5.976, 2.762, 23.064], [5.883, 4.108, 21.083], [4.028, 5.618, 16.948], [4.12, 7.055, 19.108], [5.97, 8.6, 18.977], [5.97, 9.898, 16.976], [4.076, 5.649, 21.101], [4.017, 7.119, 22.99], [5.938, 8.536, 23.102], [5.986, 9.908, 21.051], [7.906, 0.008, 25.048], [7.971, 1.4, 27.124], [2.015, 2.787, 27.1], [2.009, 4.127, 25.179], [7.95, 0.054, 29.202], [7.861, 1.346, 31.181], [2.007, 2.71, 31.204], [2.101, 4.22, 29.078], [7.957, 5.569, 25.085], [7.878, 7.151, 27.105], [2.027, 8.573, 27.139], [2.012, 10.011, 24.975], [7.912, 5.619, 29.167], [7.986, 7.213, 31.197], [2.066, 8.499, 31.165], [2.005, 10.033, 29.279], [4.072, 0.018, 25.053], [4.008, 1.374, 27.113], [5.967, 2.829, 27.144], [5.978, 4.019, 25.076], [4.034, 0.061, 29.195], [4.121, 1.326, 31.188], [5.976, 2.762, 31.17], [5.883, 4.108, 29.189], [4.028, 5.618, 25.054], [4.12, 7.055, 27.214], [5.97, 8.6, 27.082], [5.97, 9.898, 25.081], [4.076, 5.649, 29.207], [4.017, 7.119, 31.096], [5.938, 8.536, 31.208], [5.986, 9.908, 29.157]]}, "superlattice_after_relaxing": {"cell_A": [[7.99, 0.0, 0.0], [0.0, 11.3, 0.0], [0.0, 0.0, 32.192]], "symbols": ["Ge", "Ge", "Ge", "Ge", "Ge", "Ge", "Ge", "Ge", "Ge", "Ge", "Ge", "Ge", "Ge", "Ge", "Ge", "Ge", "Ge", "Ge", "Ge", "Ge", "Ge", "Ge", "Ge", "Ge", "Ge", "Ge", "Ge", "Ge", "Ge", "Ge", "Ge", "Ge", "Ge", "Ge", "Ge", "Ge", "Ge", "Ge", "Ge", "Ge", "Ge", "Ge", "Ge", "Ge", "Ge", "Ge", "Ge", "Ge", "Ge", "Ge", "Ge", "Ge", "Ge", "Ge", "Ge", "Ge", "Ge", "Ge", "Ge", "Ge", "Ge", "Ge", "Ge", "Ge", "Al", "As", "Al", "P", "Al", "P", "In", "As", "In", "As", "In", "As", "In", "As", "Al", "As", "Al", "As", "Al", "P", "Al", "P", "Al", "P", "In", "As", "Al", "P", "Al", "P", "Al", "As", "Al", "As", "Al", "P", "Al", "P", "In", "As", "In", "As", "In", "As", "In", "As", "Al", "As", "Al", "As", "Al", "P", "Al", "P", "Al", "P", "In", "As", "Al", "P", "Al", "P", "Al", "As"], "positions_A": [[7.971, 0.022, 0.951], [7.989, 1.523, 2.921], [1.998, 2.947, 3.008], [2.002, 4.357, 1.025], [7.992, 0.124, 4.947], [7.989, 1.526, 6.961], [1.998, 2.936, 7.01], [1.994, 4.342, 5.013], [7.987, 0.12, 8.97], [7.989, 1.54, 10.971], [1.997, 2.954, 11.018], [1.997, 4.354, 9.004], [7.988, 0.128, 12.964], [7.97, 1.422, 15.031], [1.995, 2.814, 14.983], [1.994, 4.354, 13.043], [7.965, 5.706, 1.085], [7.985, 7.196, 3.014], [1.996, 8.614, 2.988], [2.019, 9.932, 0.935], [7.992, 5.763, 4.989], [7.988, 7.183, 6.973], [1.998, 8.594, 6.982], [1.997, 10.007, 4.989], [7.988, 5.762, 8.956], [7.991, 7.171, 10.939], [1.997, 8.585, 10.966], [1.998, 10.008, 8.978], [7.988, 5.781, 12.936], [7.985, 7.169, 14.925], [1.994, 8.563, 14.899], [1.996, 10.022, 12.945], [4.014, 0.05, 1.007], [3.999, 1.542, 2.958], [5.995, 2.952, 2.962], [5.991, 4.27, 0.9], [3.993, 0.121, 4.96], [3.995, 1.526, 6.967], [5.991, 2.939, 6.984], [5.996, 4.347, 4.978], [3.996, 0.122, 8.972], [3.994, 1.54, 10.968], [5.99, 2.952, 11.01], [5.991, 4.35, 8.99], [3.994, 0.127, 12.957], [4.012, 1.431, 15.013], [5.992, 2.844, 14.971], [5.993, 4.369, 13.027], [4.022, 5.735, 0.989], [4.0, 7.201, 2.962], [5.995, 8.609, 3.007], [5.972, 9.903, 0.942], [3.993, 5.757, 4.949], [3.996, 7.177, 6.952], [5.991, 8.597, 6.994], [5.993, 10.015, 4.998], [3.995, 5.764, 8.951], [3.991, 7.166, 10.95], [5.99, 8.578, 11.002], [5.99, 10.002, 9.003], [3.993, 5.779, 12.962], [3.996, 7.172, 14.961], [5.993, 8.587, 14.982], [5.991, 10.023, 12.989], [7.915, -0.038, 17.029], [7.972, 1.299, 19.108], [2.015, 2.665, 18.972], [2.001, 3.989, 17.016], [7.952, -0.07, 21.149], [7.863, 1.237, 23.106], [2.007, 2.606, 23.065], [2.103, 4.121, 20.938], [7.98, 5.513, 16.905], [7.881, 7.026, 18.992], [2.032, 8.437, 19.052], [1.999, 9.942, 16.918], [7.909, 5.511, 21.07], [7.985, 7.093, 23.113], [2.065, 8.379, 23.075], [2.006, 9.911, 21.188], [4.065, -0.042, 16.988], [4.008, 1.26, 19.068], [5.967, 2.714, 19.074], [5.989, 3.973, 17.046], [4.035, -0.062, 21.133], [4.119, 1.216, 23.108], [5.976, 2.649, 23.076], [5.882, 4.0, 21.105], [4.005, 5.533, 16.973], [4.127, 6.935, 19.157], [5.976, 8.475, 18.986], [5.984, 9.846, 17.016], [4.078, 5.54, 21.141], [4.015, 7.002, 23.028], [5.938, 8.416, 23.108], [5.988, 9.788, 21.061], [7.91, -0.11, 25.063], [7.973, 1.276, 27.132], [2.015, 2.66, 27.06], [2.008, 4.011, 25.153], [7.956, -0.055, 29.217], [7.888, 1.312, 31.153], [2.007, 2.737, 31.201], [2.102, 4.116, 28.999], [7.959, 5.463, 25.123], [7.876, 7.047, 27.155], [2.028, 8.469, 27.156], [2.012, 9.893, 24.986], [7.914, 5.492, 29.211], [7.99, 7.084, 31.269], [2.08, 8.393, 31.207], [2.005, 9.916, 29.309], [4.069, -0.101, 25.068], [4.007, 1.248, 27.128], [5.967, 2.701, 27.114], [5.978, 3.913, 25.075], [4.03, -0.048, 29.226], [4.095, 1.29, 31.188], [5.977, 2.723, 31.139], [5.883, 3.99, 29.126], [4.025, 5.51, 25.095], [4.126, 6.962, 27.249], [5.974, 8.501, 27.071], [5.972, 9.786, 25.072], [4.073, 5.516, 29.214], [4.01, 6.964, 31.138], [5.923, 8.409, 31.166], [5.987, 9.802, 29.14]]}, "run_times": ["r²SCAN+rVV10 relaxation of a strained layer in VASP, 2 runs (4 to 32 atoms): 65 to 700 s each on 16 vCPUs (AMD EPYC, Intel Xeon).", "r²SCAN and HSE06 levels of a strained layer in VASP, 2 runs (4 to 32 atoms): 246 to 1,017 s each on 16 vCPUs (AMD EPYC, Intel Xeon).", "r²SCAN levels of a strained layer, without and with spin–orbit coupling, in VASP, 2 runs (4 to 32 atoms): 62 to 289 s each on 16 vCPUs (AMD EPYC, Intel Xeon).", "r²SCAN relaxation of the superlattice in VASP (128 atoms): 1,059 s on 60 vCPUs (AMD EPYC)."]}